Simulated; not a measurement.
{"formula": "Ag9O2F14", "space_group": "P1", "property": "magnetic ground state among collinear orders", "method": {"name": "r²SCAN+rVV10", "program": "dft", "known_error": "On insulators without a U in our tests, it told rightly whether a magnet has a net moment or is an antiferromagnet in 124 of 135, missed measured ordered moments by 0.4 μB on average, and gave an order to 9 of 22 that really have none. Its competing phases and elements may have used any of our builds. Put on one zero, their energies agreed within 0.13 meV per atom in nine of ten, but about one magnetic run in fifty ended in another state."}, "notes": ["The moments are spins alone, and a site's is that within a sphere whose radius is about 0.4 of its atom's shortest bond.", "A label such as Ag4 counts that element's sites, in the structure's order.", "Without a U, the gap in r²SCAN+rVV10 of a compound with moments on an open d shell can be several times too narrow."], "caution": "Some of these results are doubtful; see the notes after them.", "values": {"magnetic_order": "ferrimagnetic", "kind_of_order_is_decided_in_this_method": false, "net_moment_μB_per_formula_unit": 1.0, "magnetisation_T": 0.034, "site_moments_μB": {"Ag4": 0.49, "Ag6": -0.38, "Ag2": 0.43, "Ag7": -0.4, "Ag1": -0.31, "Ag5": 0.36, "Ag3": 0.41, "Ag9": -0.41, "Ag8": 0.39, "O2": -0.35, "O1": 0.4, "F6": 0.03, "F10": 0.16, "F4": 0.13, "F7": 0.12, "F12": -0.1}, "list_of_orders": [{"order": "the ground state's order (spins opposed in none of the Ag2–Ag3 pairs at 3.23 Å, all of the Ag5–Ag6 pairs at 3.29 Å, all of the Ag1–Ag8 pairs at 3.40 Å, all of the Ag8–Ag9 pairs at 3.57 Å, all of the Ag4–Ag7 pairs at 3.64 Å, all of the Ag4–Ag6 pairs at 3.89 Å, all of the bridged Ag5–Ag7 pairs at 3.92 Å and all of the Ag1–Ag3 pairs at 3.94 Å)", "energy_meV_per_magnetic_atom": -18.0}, {"order": "spins opposed in none of the Ag2–Ag3 pairs at 3.23 Å, all of the Ag5–Ag6 pairs at 3.29 Å, all of the Ag1–Ag8 pairs at 3.40 Å, none of the Ag8–Ag9 pairs at 3.57 Å, all of the Ag4–Ag7 pairs at 3.64 Å, all of the Ag4–Ag6 pairs at 3.89 Å, all of the bridged Ag5–Ag7 pairs at 3.92 Å and all of the Ag1–Ag3 pairs at 3.94 Å", "energy_meV_per_magnetic_atom": -16.5}, {"order": "spins opposed in all of the Ag2–Ag3 pairs at 3.23 Å, all of the Ag5–Ag6 pairs at 3.29 Å, all of the Ag1–Ag8 pairs at 3.40 Å, none of the Ag8–Ag9 pairs at 3.57 Å, all of the Ag4–Ag7 pairs at 3.64 Å, all of the Ag4–Ag6 pairs at 3.89 Å, all of the bridged Ag5–Ag7 pairs at 3.92 Å and all of the Ag1–Ag3 pairs at 3.94 Å, with much smaller moments on O", "energy_meV_per_magnetic_atom": -12.7}, {"order": "spins opposed in all of the Ag5–Ag6 pairs at 3.29 Å, all of the Ag8–Ag9 pairs at 3.57 Å, none of the Ag4–Ag7 pairs at 3.64 Å, none of the Ag4–Ag6 pairs at 3.89 Å and all of the bridged Ag5–Ag7 pairs at 3.92 Å (0.4 μB on only 7/9 of the Ag)", "energy_meV_per_magnetic_atom": 0}]}, "structure": {"cell": {"a": 6.447, "b": 6.586, "c": 9.195, "alpha": 85.54, "beta": 86.96, "gamma": 61.99}, "sites": [["Ag", "1a", 0, 0, 0], ["Ag", "1a", 0.0089, 0.6415, 0.7162], ["Ag", "1a", 0.3111, 0.3824, 0.0046], ["Ag", "1a", 0.3514, 0.0009, 0.6756], ["Ag", "1a", 0.3701, 0.6436, 0.344], ["Ag", "1a", 0.6739, 0.3702, 0.6373], ["Ag", "1a", 0.6866, 0.0269, 0.3494], ["Ag", "1a", 0.7039, 0.6871, 0.0183], ["Ag", "1a", 0.9829, 0.3307, 0.3347], ["O", "1a", 0.0085, 0.7032, 0.9392], ["O", "1a", 0.6671, 0.3338, 0.4103], ["F", "1a", 0.0453, 0.9313, 0.2949], ["F", "1a", 0.2618, 0.3752, 0.2381], ["F", "1a", 0.321, 0.9625, 0.9047], ["F", "1a", 0.3364, 0.3483, 0.7742], ["F", "1a", 0.3474, 0.6621, 0.5735], ["F", "1a", 0.3674, 0.048, 0.4472], ["F", "1a", 0.4228, 0.6413, 0.1137], ["F", "1a", 0.6469, 0.0964, 0.0533], ["F", "1a", 0.6929, 0.5062, 0.8313], ["F", "1a", 0.6971, 0.9425, 0.6599], ["F", "1a", 0.7238, 0.7335, 0.2556], ["F", "1a", 0.9676, 0.2903, 0.0898], ["F", "1a", 0.9859, 0.5189, 0.5185], ["F", "1a", 1, 0.0898, 0.684]], "relaxed_in": "r²SCAN+rVV10", "starting_structure": "a calculated one from the Alexandria database"}, "ground_state": {"method": "r²SCAN+rVV10", "program": "dft", "energy_above_hull_meV_per_atom": 45}, "notes_on_the_results": {"notes": ["By their coarse meshes of k-points, the list's energies can be several meV off.", "The crystal's relaxation began in space group P-3 with 25 atoms in the primitive cell, and didn't keep that symmetry.", "The crystal's strongest bonds, judged by their lengths, formed layers before its relaxation, and now form a three-dimensional network.", "The magnetic order is undecided, since the lowest states are too close to rank with confidence. One of them has opposed spins and no net moment, and the values are for another. Spins are parallel out to 3.27 Å, and opposed in all of the Ag5–Ag6 pairs at 3.29 Å and in none of the Ag7–Ag9 pairs at 3.35 Å. The pairs that F bridges at over 140° are Ag–F–Ag at 3.89 to 4.27 Å (140 to 173°), all opposed.", "This is the lowest state found from 86 collinear starts. The list's distances and energies, per Ag, are from rougher runs with fewer k-points, on one structure close to the final one. With the two compared states relaxed and with the full k-points, this state lies 71 meV per Ag below parallel spins. The list leaves out further states. In the list, the state at 0 is a metal.", "This order's structure is far from that of the state with which it's compared, and no relaxation from it ended with parallel spins, so their difference needn't be a coupling of the spins."]}}